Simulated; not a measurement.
{"material": "amorphous Hf₆₀Al₂₀Zr₂₀ oxide", "nominal_atomic_percent": {"Al": 6.9, "Hf": 20.69, "O": 65.52, "Zr": 6.9}, "how_its_cells_were_made": "The learned potential PET-MAD-S 1.6 cooled 6 melts of about 101 atoms (starting temperature 4000 to 4300 K) at 89 to 280 K/ps, with its pressure corrected to DFT's, to 45% of their starting temperature, and then to 300 K in a few ps. VASP, in r²SCAN+rVV10 without spin, then relaxed each glass's atoms and volume at 0 K. Springs kept the hot anions from pairing. So fast a quench leaves more disorder than a real glass has, and the composition may really crystallise or unmix.", "cell": "Number 3 of 6. One cell's values scatter about the glass's.", "atoms_in_the_cell": {"Al": 6, "Hf": 21, "O": 65, "Zr": 7}, "structure": {"method": "A learned potential's quench, last relaxed in r²SCAN+rVV10 by our DFT code.", "cubic_cell_side_angstrom": 10.461, "positions_angstrom": {"Al": [[9.45, 2.73, 9.75], [4.19, 2.22, 9.57], [5.77, 7.5, 8.68], [8.65, 5.11, 8.77], [5.4, 0.44, 6.04], [5.86, 8.28, 5.72]], "Hf": [[2.83, 9.01, 5.45], [8.19, 3.36, 3.77], [8.5, 2.67, 6.89], [3.22, 5.92, 6.69], [7.81, 6.19, 6.09], [2.83, 10.42, 2.45], [8.54, 0.38, 2.26], [5.3, 10.12, 10.37], [0.47, 3.03, 1.91], [2.48, 8.18, 9.82], [5.51, 3.42, 6.78], [0.58, 0.22, 0.05], [2.22, 0.59, 7.78], [9.55, 8.03, 3.53], [2.33, 6.78, 2.78], [0.59, 5.89, 0.45], [7.61, 5.33, 1.14], [0.27, 1.04, 4.97], [5.13, 5.62, 3.96], [7.91, 10.35, 7.73], [3.24, 2.56, 4.47]], "O": [[6.74, 4.62, 3.0], [4.58, 6.22, 8.26], [5.7, 4.7, 0.82], [6.62, 7.24, 4.47], [1.32, 3.02, 3.86], [4.26, 7.57, 5.9], [9.23, 7.88, 5.63], [2.72, 6.48, 0.6], [10.29, 9.88, 3.53], [7.15, 3.02, 5.41], [3.12, 2.36, 8.15], [7.93, 7.28, 1.96], [3.04, 5.86, 4.44], [0.7, 6.87, 4.22], [9.6, 1.83, 3.28], [4.27, 3.91, 3.31], [4.53, 9.57, 1.67], [9.12, 0.74, 6.25], [0.32, 7.3, 1.86], [0.89, 7.07, 9.24], [5.59, 1.63, 0.15], [2.01, 7.59, 6.84], [1.52, 1.27, 1.53], [6.41, 1.48, 7.32], [5.79, 5.24, 5.81], [2.34, 0.58, 4.36], [1.32, 9.54, 8.85], [6.69, 9.75, 6.25], [0.44, 3.87, 0.01], [6.98, 9.65, 1.13], [9.81, 3.74, 8.19], [7.12, 1.94, 2.55], [4.42, 8.42, 9.45], [4.02, 1.56, 2.73], [8.9, 5.33, 4.59], [1.5, 1.99, 6.37], [1.23, 4.98, 6.4], [1.33, 4.94, 2.3], [8.54, 1.54, 8.7], [9.51, 9.61, 0.85], [1.06, 9.84, 6.26], [6.72, 6.8, 10.01], [4.84, 1.92, 5.41], [9.2, 9.0, 8.6], [8.15, 3.99, 10.11], [6.64, 7.47, 7.15], [2.54, 8.65, 3.49], [9.22, 4.25, 2.15], [7.83, 9.45, 3.5], [4.64, 7.03, 2.62], [5.13, 3.61, 8.76], [9.76, 3.11, 5.37], [3.83, 10.25, 6.76], [7.51, 4.49, 7.46], [2.52, 4.98, 8.62], [3.61, 3.95, 6.12], [9.13, 6.25, 10.27], [9.6, 1.69, 0.74], [1.94, 9.31, 0.88], [5.03, 9.53, 4.48], [3.59, 3.31, 0.4], [9.21, 6.34, 7.61], [3.57, 0.47, 9.57], [0.77, 1.63, 9.03], [6.74, 9.28, 9.11]], "Zr": [[8.2, 8.27, 10.41], [6.05, 8.63, 2.82], [1.44, 3.51, 7.89], [0.04, 7.96, 7.35], [5.34, 2.88, 1.84], [4.21, 5.04, 9.94], [0.49, 4.89, 4.59]]}}, "density": {"method": "The volume that VASP's r²SCAN+rVV10 gave after the learned potential's quench.", "known_error": "It was 4% from the measured density (root mean square) in 45 oxide glasses and dense films.", "g_per_cm3": 8.11}, "thermal_conductivity": {"method": "Calculated by the harmonic theory of Allen and Feldman, in r²SCAN+rVV10 without spin, by our plane-wave PAW DFT code. That relaxed the cell's atoms again at its volume, to 0.003 eV/Å, and found its force constants by perturbation theory, at 500 eV and Γ. They were interpolated to 4×4×4 wavevectors, with the long-ranged forces of the Born charges. A mode's diffusivity sums its couplings to the others by the heat flux, and we gave that sum's delta function a Gaussian's standard deviation of 1.2 meV, which is four spacings of the lower half of the modes. The modes have Bose–Einstein statistics, and the structure is frozen at every temperature. Anharmonicity, the long free paths of sound waves, any electrons' heat and a film's interfaces are left out.", "known_error": "It usually reads low, and it failed its check on films. For about 55 bulk oxide glasses at room temperature, it gave a median 0.8 of the measured value, and 0.65 to 1.1 for eight in ten. About a quarter of those were measured as diffusivities, which we multiplied by our own heat capacities. For 19 oxide and nitride films the median was 0.8 too, but that range was 0.5 to 1.6, and it predicted the changes between one laboratory's films no better than assuming none. In–Zn and In–Ga–Zn oxides read 0.45 to 0.75, and no oxide of Hf or Zr could be checked. Other temperatures are nearly unchecked, and the cold values can be much lower still, as Si₃N₄'s was at 100 K.", "at_300_k_w_per_m_k": 0.935, "along_x_y_and_z_at_300_k_w_per_m_k": [0.872, 1.02, 0.918], "by_temperature_w_per_m_k": {"100 K": 0.43, "150 K": 0.614, "200 K": 0.756, "250 K": 0.86, "300 K": 0.935, "400 K": 1.03, "500 K": 1.08, "600 K": 1.11}}, "dielectric_response": {"method": "Perturbation theory in r²SCAN+rVV10 by our DFT code, on a shifted 2×2×2 mesh, with the ions' part from the harmonic modes at Γ. One soft mode can dominate that part in a cell.", "known_error": "These weren't themselves checked against measurements. In 356 oxide cells both constants were a median 2% above those of a method in VASP, whose static constant erred by about 25% against measured oxides. That one was 1.6 to 1.8 times too high for five of nine films with much La or Zr, and only 0.4 to 0.6 of the four highest measured constants, those of Nb₂O₅, SrTa₂O₆, LaLuO₃ and a bismuth borate.", "electronic_dielectric_constant": 4.4, "static_dielectric_constant": 22.6, "mean_born_charges_e": {"Al": 3.05, "Hf": 4.96, "O": -2.44, "Zr": 5.19}}, "notes_on_the_results": {"remarks": ["1 of the 6 melts showed Bragg peaks at first, and ended amorphous only when cooled again, faster."]}, "run_times": ["r²SCAN+rVV10 relaxation, perturbation theory with a field and Allen–Feldman sums in our DFT code (99 atoms): 673 s on 16 vCPUs (AMD EPYC)."]}